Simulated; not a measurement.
{"property": "binding energies and charge levels of a defect pair", "host": "silicon", "formula": "Si", "space_group": "Fd-3m", "defect": "Pt on a site of Si next to an interstitial F", "symbol": "Pt_Si–F_i", "method": "The defects' values and the gaps are calculated by DFT, and not measured. The main ones are the hybrid HSE06's, with r²SCAN's beside them where those were obtained. The program is the DFT code, a plane-wave PAW code, at 420 eV, with one mean-value k-point in each supercell. In every functional the cell is held at r²SCAN's lattice, and the host's sites and the distances between them are r²SCAN's. At each charge r²SCAN relaxed many starts in the small cell (sites, bonds made or broken, spins and random moves), and the best of those in the main cell. HSE06 then relaxed the best few at the charges that might be stable, with further starts where a carrier might settle on one atom. In the main cell the lowest states' energies add r²SCAN's change from that k-point to a 2×2×2 mesh. Charged cells have Kumagai and Oba's correction (Phys. Rev. B 89, 195205), by our own code, with the static permittivity. Band edges are the perfect crystal's in the same functional, a hybrid's from a coarse mesh plus r²SCAN's change to a fine one, and they aren't shifted to the measured gap. As a check of the size, r²SCAN's lowest structures were relaxed again in the large cell. There is no spin–orbit coupling, dispersion term or vibrational energy. Each run's spin is collinear and fixed. Open shells with no net spin were tried only on dangling bonds in a covalent crystal, or where some moments had turned over by themselves. Holes on separate anions were mostly tried only with parallel spins, so their net spin is undecided.", "known_error": "Against 60 measured levels of pairs, most of them in Si and none a deep one in an oxide, this method's HSE06 missed by 0.09 eV on average and by at most 0.42, so close levels or spins may be in the wrong order, and 14 of the 60 came out metastable or at or beyond a band's edge. Against 18 measured binding energies HSE06 missed by 0.21 eV on average and by at most 0.74, nearly always binding too strongly. Other functionals' values weren't checked against measurements. Levels in wide-gap oxides and nitrides are probably less sure, since they move with the share of exact exchange. The large cell moved about 95% of r²SCAN's levels and bindings by 0.09 eV or less, though it tends to move a layered host's further. Searching 61 defects again, with three times the random moves, found a lower state in HSE06 for 5 of them, by 0.2 to 0.5 eV, and at 7 of 183 stable charges.", "definitions": "The two parts are nearest neighbours of their kinds of site, and an interstitial lies beside its partner or on an atom beside it. A binding energy is the separate parts' energy less the pair's, so it's positive where they attract. At a fixed charge the parts share it in the cheapest way that their counted states allow, which may leave a hole (h⁺) or an electron (e⁻) to the crystal. At a given Fermi level each has its own stable charge, and electrons come and go at that level. A neutral defect is the lowest of its neutral state and its charged ones with their carriers given to the crystal, at the band's edge or self-trapped. Each charge has the lowest sites, shape and spin that were found for it, so a level may join states on unlike sites. Levels are thermodynamic. Stable charges, structures and unlabelled values are HSE06's. A level at or just beyond an edge is of a localised state, and may lie inside the real gap, above all where HSE06's is too narrow. Another functional's values are for the same charges, from its own valence band, and may lie outside its own gap. They're left out where no such state was obtained in it, or its lowest isn't counted. A state isn't counted if a carrier has over 30% of its weight spread on the far half of the atoms, so shallow, hydrogen-like levels are missing, and such a donor or acceptor shows as charged across the gap. Nor is one in which the host breaks down at an extreme charge, by joining its anions with more holes than the parts bring or by further atoms leaving their sites, though most that have a milder charge's shape do count, as do most pairs with v_O at +2. Such states weren't searched in full. A state's energy is its cell's less the perfect cell's, with its electrons exchanged at the valence band's top and no reservoir for its atoms. Its nearest atoms are in Å from its middle. An atom's moment is the spin in its share of the cell, which can be a neighbour's dangling bond's. A small v is a vacancy.", "notes_with_values_in_HSE06_unless_they_name_another_method": ["Some of these results are doubtful; see the notes after them."], "band_gap_eV": {"HSE06": 1.14, "r2SCAN": 0.77}, "binding_energies": {"at_fixed_charge": [{"reaction": "Pt_Si(0) + F_i(+1) → Pt_Si–F_i(+1)", "binding_eV": {"HSE06": 0.82, "r2SCAN": 0.74, "r2SCAN_in_the_large_cell": 0.7}}, {"reaction": "Pt_Si(-1) + F_i(+1) → Pt_Si–F_i(0)", "binding_eV": {"HSE06": 0.98, "r2SCAN": 0.92, "r2SCAN_in_the_large_cell": 0.9}}, {"reaction": "Pt_Si(0) + F_i(-1) → Pt_Si–F_i(-1)", "binding_eV": {"HSE06": 1.0, "r2SCAN": 0.86, "r2SCAN_in_the_large_cell": 0.82}}], "by_fermi_level_in_HSE06": [{"fermi_level": "the valence band's top", "reaction": "Pt_Si(+2) + F_i(+1) + 2 e⁻ → Pt_Si–F_i(+1)", "binding_eV": {"HSE06": 0.38}}, {"fermi_level": "mid-gap", "reaction": "Pt_Si(0) + F_i(+1) → Pt_Si–F_i(+1)", "binding_eV": {"HSE06": 0.82}}, {"fermi_level": "the conduction band's bottom", "reaction": "Pt_Si(-1) + F_i(-1) → Pt_Si–F_i(-1) + e⁻", "binding_eV": {"HSE06": 0.7}}], "between_neutral_defects_in_HSE06": {"binding_eV": {"HSE06": 1.29}, "with_their_carriers_in_the_crystal": ["F_i(+1)"]}}, "stable_charges_in_HSE06": [1, 0, -1], "charge_transition_levels": [{"transition": "(+1/0)", "above_valence_band_eV": {"HSE06": 0.68, "r2SCAN": 0.45, "r2SCAN_in_the_large_cell": 0.46}, "below_conduction_band_in_HSE06_eV": 0.46}, {"transition": "(0/-1)", "above_valence_band_eV": {"HSE06": 0.75, "r2SCAN": 0.52, "r2SCAN_in_the_large_cell": 0.53}, "below_conduction_band_in_HSE06_eV": 0.39}], "levels_at_or_just_beyond_an_edge_in_HSE06": [{"transition": "(-1/-2)", "above_valence_band_eV": {"HSE06": 1.24, "r2SCAN": 0.99, "r2SCAN_in_the_large_cell": 0.99}, "below_conduction_band_in_HSE06_eV": -0.1}], "parts_alone": {"Pt_Si": {"stable_charges_in_HSE06": [2, 1, 0, -1], "charge_transition_levels": [{"transition": "(+2/+1)", "above_valence_band_eV": {"HSE06": 0.05, "r2SCAN": -0.06, "r2SCAN_in_the_large_cell": -0.04}, "below_conduction_band_in_HSE06_eV": 1.09}, {"transition": "(+1/0)", "above_valence_band_eV": {"HSE06": 0.38, "r2SCAN": 0.27, "r2SCAN_in_the_large_cell": 0.26}, "below_conduction_band_in_HSE06_eV": 0.76}, {"transition": "(0/-1)", "above_valence_band_eV": {"HSE06": 0.84, "r2SCAN": 0.63, "r2SCAN_in_the_large_cell": 0.67}, "below_conduction_band_in_HSE06_eV": 0.3}]}, "F_i": {"stable_charges_in_HSE06": [1, -1], "charge_transition_levels": [{"transition": "(+1/-1)", "above_valence_band_eV": {"HSE06": 0.8, "r2SCAN": 0.55, "r2SCAN_in_the_large_cell": 0.56}, "below_conduction_band_in_HSE06_eV": 0.34}]}}, "states": [{"method": "HSE06, with r²SCAN's change to the finer mesh in its energy", "charge": 3, "stable_for_fermi_levels_eV": null, "net_spin_μB": 0, "structure": "One F lies between the sites, with 2 Si at 1.76 to 1.77 Å. One Pt lies on a 4-fold site of Si, with 4 Si at 2.31 to 2.38 Å. Those two atoms are 3.05 Å apart. Of the host's other atoms, these have drawn apart: Si–Si from 2.36 to 3.52 Å.", "energy_eV": {"HSE06": -12695.806}, "of_which_Kumagai_Oba_correction_eV": 0.967}, {"method": "HSE06, with r²SCAN's change to the finer mesh in its energy", "charge": 2, "stable_for_fermi_levels_eV": null, "net_spin_μB": 1, "structure": "One Pt lies on a 4-fold site of Si, with 4 Si at 2.29 to 2.38 Å. One F lies between the sites, with 2 Si at 1.75 to 1.78 Å. Those two atoms are 3.02 Å apart. Of the host's other atoms, these have drawn apart: Si–Si from 2.36 to 3.53 Å. Its largest moments, in μB, are 0.13 on Pt.", "energy_eV": {"HSE06": -12696.273}, "of_which_Kumagai_Oba_correction_eV": 0.492}, {"method": "HSE06, with r²SCAN's change to the finer mesh in its energy", "charge": 1, "stable_for_fermi_levels_eV": [0.0, 0.68], "net_spin_μB": 0, "structure": "One F lies between the sites, with 1 Si at 1.62 Å. One Pt lies between the sites, with 6 Si at 2.37 to 2.71 Å and 1 F at 2.83 Å. A 4-fold site of Si is empty, 1.08 Å from the F and 1.75 Å from the Pt. Those two atoms are 2.83 Å apart.", "energy_eV": {"HSE06": -12696.641}, "of_which_Kumagai_Oba_correction_eV": 0.155, "nearest_atoms": ["F 0.75 0.75 -0.75", "Pt -0.88 -0.88 0.88", "Si 1.69 1.69 -1.69", "Si 1.42 -1.29 1.29", "Si -1.29 1.42 1.29", "Si -1.29 -1.29 -1.42", "Si -2.67 0.09 2.67", "Si 0.09 -2.67 2.67", "Si -2.67 -2.67 -0.09", "Si 2.93 0.16 -2.93", "Si 0.16 2.93 -2.93", "Si 2.93 2.93 -0.16", "Si -4.02 -1.26 1.26", "Si -1.26 -1.26 4.02", "Si -1.26 -4.02 1.26"], "next_state_found": {"method": "HSE06, with r²SCAN's change to the finer mesh in its energy", "higher_by_eV": {"HSE06": 0.09}, "net_spin_μB": 0, "structure": "One Pt lies on a 4-fold site of Si, with 4 Si at 2.28 to 2.36 Å. One F lies between the sites, with 2 Si at 1.73 to 1.83 Å. Those two atoms are 3.02 Å apart. Of the host's other atoms, these have drawn apart: Si–Si from 2.36 to 3.56 Å."}}, {"method": "HSE06, with r²SCAN's change to the finer mesh in its energy", "charge": 0, "stable_for_fermi_levels_eV": [0.68, 0.75], "net_spin_μB": 1, "structure": "One Pt lies on a 4-fold site of Si, with 4 Si at 2.25 to 2.35 Å. One F lies between the sites, with 2 Si at 1.72 to 1.85 Å. Those two atoms are 3.04 Å apart. Of the host's other atoms, these have drawn apart: Si–Si from 2.36 to 3.57 Å. Its largest moments, in μB, are 0.20 on Pt, 0.15 on Si and 0.15 on Si.", "energy_eV": {"HSE06": -12695.961}, "of_which_Kumagai_Oba_correction_eV": 0, "nearest_atoms": ["Pt 0.34 1.04 -1.05", "F -0.34 -1.04 1.05", "Si 0.60 -2.06 2.06", "Si -1.39 0.02 -0.03", "Si -1.25 2.24 -2.24", "Si 1.72 -0.47 -2.20", "Si 1.73 2.20 0.46", "Si -2.49 1.00 1.79", "Si -2.49 -1.80 -1.00", "Si 1.79 -0.47 3.27", "Si 1.79 -3.28 0.46", "Si -1.02 -3.26 3.25"], "next_state_found": {"method": "HSE06, with r²SCAN's change to the finer mesh in its energy", "higher_by_eV": {"HSE06": 0.19}, "net_spin_μB": 1, "structure": "One F lies between the sites, with 1 Si at 1.61 Å. One Pt lies between the sites, with 6 Si at 2.34 to 2.76 Å and 1 F at 2.77 Å. A 4-fold site of Si is empty, 1.11 Å from the F and 1.66 Å from the Pt. Those two atoms are 2.77 Å apart. Its largest moments, in μB, are 0.24 on Si and 0.15 on Pt."}}, {"method": "HSE06, with r²SCAN's change to the finer mesh in its energy", "charge": -1, "stable_for_fermi_levels_eV": [0.75, 1.14], "net_spin_μB": 0, "structure": "One Pt lies 0.33 Å from a 4-fold site of Si, with 5 Si at 2.33 to 2.51 Å. One F lies between the sites, with 1 Si at 1.63 Å. One Si lies between the sites, with 3 Si at 2.25 to 2.36 Å, 1 F at 2.41 Å and 1 Pt at 2.51 Å. A 4-fold site of Si is empty, 3.52 Å from the Pt, 1.30 Å from the F and 1.12 Å from the Si.", "energy_eV": {"HSE06": -12695.212}, "of_which_Kumagai_Oba_correction_eV": 0.036, "nearest_atoms": ["Pt 1.94 -0.06 1.89", "F -1.51 -0.24 -1.47", "Si 0.16 0.35 0.16", "Si -2.19 -1.55 -2.17", "Si 0.66 -1.76 0.74", "Si 3.40 1.46 0.91", "Si 0.91 1.39 3.39", "Si 0.91 1.38 -1.82", "Si -1.82 1.38 0.92", "Si 3.34 -1.30 3.38", "Si -3.47 -0.10 -3.46", "Si -3.35 -2.81 -0.57", "Si -0.58 -2.80 -3.33"], "next_state_found": {"method": "HSE06, with r²SCAN's change to the finer mesh in its energy", "higher_by_eV": {"HSE06": 0.22}, "net_spin_μB": 2, "structure": "One Pt lies on a 4-fold site of Si, with 5 Si at 2.35 to 2.49 Å. One F lies between the sites, with 1 Si at 1.62 Å. One Si lies between the sites, with 3 Si at 2.26 to 2.36 Å, 1 F at 2.48 Å and 1 Pt at 2.49 Å. A 4-fold site of Si is empty, 3.61 Å from the Pt, 1.22 Å from the F and 1.27 Å from the Si. Its largest moments, in μB, are 0.42 on Pt, 0.29 on Si, 0.22 on Si and 0.22 on Si."}}, {"method": "HSE06, with r²SCAN's change to the finer mesh in its energy", "charge": -2, "stable_for_fermi_levels_eV": null, "net_spin_μB": 1, "structure": "One Pt lies 0.32 Å from a 4-fold site of Si, with 5 Si at 2.32 to 2.47 Å. One F lies between the sites, with 1 Si at 1.63 Å. One Si lies between the sites, with 3 Si at 2.25 to 2.36 Å, 1 F at 2.46 Å and 1 Pt at 2.47 Å. A 4-fold site of Si is empty, 3.54 Å from the Pt, 1.29 Å from the F and 1.19 Å from the Si. Its largest moments, in μB, are 0.24 on Pt and 0.17 on Si.", "energy_eV": {"HSE06": -12693.969}, "of_which_Kumagai_Oba_correction_eV": 0.263}, {"method": "HSE06, with r²SCAN's change to the finer mesh in its energy", "charge": -3, "stable_for_fermi_levels_eV": null, "net_spin_μB": 0, "structure": "One Pt lies 0.31 Å from a 4-fold site of Si, with 5 Si at 2.31 to 2.43 Å. One F lies between the sites, with 1 Si at 1.62 Å. One Si lies between the sites, with 3 Si at 2.26 to 2.36 Å, 1 Pt at 2.43 Å and 1 F at 2.50 Å. A 4-fold site of Si is empty, 3.56 Å from the Pt, 1.26 Å from the F and 1.25 Å from the Si.", "energy_eV": {"HSE06": -12692.349}, "of_which_Kumagai_Oba_correction_eV": 0.676}], "search": {"charges_tried": [-5, -4, -3, -2, -1, 0, 1, 2, 3, 4, 5], "r2SCAN_relaxations_in_the_small_cell": 748, "r2SCAN_relaxations_in_the_main_cell": 40, "HSE06_relaxations": 20}, "host_crystal": {"lattice": "relaxed in r²SCAN", "primitive_cell_Å": ["0.0000 2.7221 -2.7221", "-2.7221 -2.7221 0.0000", "0.0000 2.7221 2.7221"], "atoms_Å": ["Si -2.0415 0.6805 -2.0416", "Si -0.6805 2.0416 2.0416"], "static_permittivity_in_r2SCAN_xx_yy_zz": [11.7, 11.7, 11.7], "supercells": {"small": {"atoms": 64, "nearest_image_Å": 10.9}, "main": {"atoms": 216, "nearest_image_Å": 16.3, "matrix": [[-3, -6, -3], [-3, 0, 3], [-3, 0, -3]], "k_point": [0.23, -0.23, -0.25]}, "large": {"atoms": 512, "nearest_image_Å": 21.8}}}, "notes_on_the_results": {"notes_with_values_in_HSE06_unless_they_name_another_method": ["Pt_Si(0) has another spin within 0.1 eV, so its spin is undecided.", "Pt_Si(-1) has another spin within 0.1 eV, so its spin is undecided."]}, "run_times": ["search of many r²SCAN relaxations, four at a time, in the small cell, 15 runs (64 to 65 atoms): 551 to 1,410 s each on 16 vCPUs (AMD EPYC).", "r²SCAN relaxation, in the main cell, 41 runs: 70 to 505 s each on 8 vCPUs (AMD EPYC, Intel Xeon).", "HSE06 band edges, in the primitive cell (2 atoms): 7 s on 32 vCPUs (AMD EPYC).", "r²SCAN band edges, in the primitive cell, 2 runs (2 atoms): 6 to 14 s each on 32 vCPUs (AMD EPYC).", "HSE06 relaxation, in the main cell, 21 runs: 7 to 21 s each on one H100.", "r²SCAN single point, in the main cell on 2×2×2 k-points, 25 runs: 85 to 331 s each on 16 vCPUs (AMD EPYC, Intel Xeon).", "r²SCAN single point, in the main cell, 12 runs: 64 to 248 s each on 8 vCPUs (AMD EPYC).", "r²SCAN relaxation, in the large cell: 113 s on 32 vCPUs (AMD EPYC).", "r²SCAN relaxation, in the large cell, 5 runs: 10 to 21 s each on one H100."]}